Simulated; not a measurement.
{"formula": "K2PdBr5", "space_group": "I4mm", "property": "effective masses", "method": {"name": "r²SCAN+rVV10 without spin–orbit coupling or phonons, as the bare bands' conductivity masses, averaged over each edge's carriers at 300 K", "program": "The DFT code and BoltzTraP2 26.3.1", "known_error": "We have no test on magnets, whose masses depend strongly on the functional."}, "notes": ["A carrier's mass is the harmonic mean over directions.", "The distance to the next band is the least at one k-point, among the states within 0.1 eV of the edge.", "The moments are held in their order, which a real crystal may have lost at 300 K. Another order, even of nearly the same energy, can halve or double a heavy mass.", "The remaining notes are on the crystal's structure and ground state.", "Without a U, the gap in r²SCAN+rVV10 of a compound with moments on an open d shell can be several times too narrow.", "r²SCAN+rVV10 can choose the wrong magnetic order, or give one to a crystal that really has none."], "caution": "Some of these results are doubtful; see the notes after them.", "structure": {"cell": {"a": 7.562, "c": 8.998}, "sites": [["K", "4b", 0, 0.5, 0], ["Pd", "2a", 0, 0, 0.2324], ["Br", "2a", 0, 0, 0.9492], ["Br", "8c", 0.2302, 0.2302, 0.2533]], "relaxed_in": "r²SCAN+rVV10", "starting_structure": "a calculated one from the Alexandria database"}, "values": {"electron_mass_mₑ": 0.75, "electron_masses_by_direction_mₑ": {"in the ab plane": 0.53, "along c": 4.0}, "electron_density_of_states_mass_mₑ": 0.93, "effective_density_of_conduction_states_at_300_K_per_cm3": 2.3e+19, "distance_to_the_next_conduction_band_of_its_spin_eV": 0.88, "hole_mass_mₑ": 1.3, "hole_masses_by_direction_mₑ": {"in the ab plane": 1.2, "along c": 1.6}, "hole_density_of_states_mass_mₑ": 2.0, "effective_density_of_valence_states_at_300_K_per_cm3": 6.9e+19, "distance_to_the_next_valence_band_of_its_spin_eV": 0.65}, "ground_state": {"method": "r²SCAN+rVV10", "program": "dft", "energy_above_hull_meV_per_atom": 66, "magnetic_order": "antiferromagnetic"}, "notes_on_the_results": {"notes": ["The gap of these bands, 0.19 eV, is well under HSE06's, 0.95, so their edges may be other states than the real ones, or have other shapes.", "The magnetic cell is twice as large as the crystal's primitive cell. That folds the bands, so the next band can be the same one, brought from another wavevector."]}, "run_times": {"this_property": ["r²SCAN+rVV10 single point with band energies, 6 runs (16 atoms, 192 k-points, spin-polarised): from 15 s (bands at 11 k-points) to 90 s (bands at 320 k-points) on 16 vCPUs, summing to 5.7 min.", "BoltzTraP2, band interpolation and Boltzmann transport (16 atoms, 8 bands, 267 irreducible k-points): 5 s on 4 vCPUs (Intel Xeon).", "Together these used 91 vCPU-minutes."]}}